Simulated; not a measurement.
{"formula": "Ba4SrSb3O12", "space_group": "Im-3m", "property": "Bader charges", "method": {"name": "r²SCAN, with Bader's analysis of the density", "program": "our DFT code", "known_error": "In our tests on over 100 crystals, our DFT code's and VASP's mean charges of an element differed by 0.01 e in the median, and by about 0.3 e at most, in perchlorates, where our DFT code's match a calculation with all the electrons."}, "notes": ["A Bader charge is not an oxidation state: in a salt it's usually smaller, and in an alloy it also counts how the atoms share the space.", "Our own script averages the atoms' charges, and gives any maximum of the density on a bond between two like atoms of a non-metal or metalloid to those atoms.", "Electrons between the atoms, as in an electride, count as an atom's unless the density has a maximum there.", "The values leave out spin–orbit coupling."], "caution": "The crystal's structure or ground state is in some doubt; see the notes after the results.", "structure": {"cell": {"a": 8.497}, "sites": [["Ba", "8c", 0.25, 0.25, 0.25], ["Sr", "2a", 0, 0, 0], ["Sb", "6b", 0, 0.5, 0.5], ["O", "12d", 0.25, 0, 0.5], ["O", "12e", 0.2731, 0, 0]], "relaxed_in": "r²SCAN", "starting_structure": "a calculated one from the Alexandria database"}, "values": {"mean_charges_e": {"Ba": 1.6, "Sr": 1.58, "Sb": 2.79, "O": -1.36}, "mean_basin_volumes_Å3": {"Ba": 23.3, "Sr": 14.1, "Sb": 10.0, "O": 14.1}}, "ground_state": {"method": "r²SCAN", "program": "our DFT code", "energy_above_hull_meV_per_atom": 66, "magnetic_order": "none"}, "notes_on_the_results": {"notes": ["The remaining notes are on the crystal's structure and ground state.", "The ground state's Fermi level lies about 1.2 eV above a gap of about 2.2 eV, with 1 electron between them for every 20 atoms.", "By the formula's charges, its Sb has a partly filled s shell, so in the real crystal those ions may split into two valences and open a gap. In our tests BaBiO₃, SrBiO₃ and BiO₂ were metals with one Bi site, but had gaps in lower forms with two."]}, "run_times": {"this_property": ["Our DFT code, r²SCAN single point with Bader charges (20 atoms, 7×7×7 k-mesh): 32 s on 4 vCPUs (Intel Xeon)."]}}